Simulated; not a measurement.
{"formula": "SrCoN", "space_group": "Pnma", "property": "a calculation that gave no result", "of": {"calculation": "magnetocrystalline anisotropy", "settings": {"functional": "r2SCAN", "self-consistent": false}}, "method": {"name": "magnetocrystalline anisotropy, for the crystal as relaxed in r²SCAN", "program": "dft"}, "notes": ["The remaining notes are on the crystal's structure and ground state.", "r²SCAN can give a metal moments that are too large, or that the real one lacks, and can choose the wrong order."], "caution": "The crystal's structure or ground state is in some doubt; see the notes after the results.", "structure": {"cell": {"a": 9.004, "b": 4.584, "c": 5.309}, "sites": [["Sr", "4c", 0.1586, 0.25, 0.4839], ["Co", "4a", 0, 0, 0], ["N", "4c", 0.419, 0.25, 0.7313]], "relaxed_in": "r²SCAN", "starting_structure": "a calculated one from the Alexandria database"}, "ground_state": {"method": "r²SCAN", "program": "dft", "energy_above_hull_meV_per_atom": 31, "magnetic_order": "ferromagnetic"}, "notes_on_the_results": {"notes": ["The anisotropy is not settled, since the spins' response to spin–orbit coupling comes out unstable. An unstable response may be the method's fault, or the calculated collinear order may be no minimum.", "The remaining notes are on the crystal's structure and ground state.", "The crystal lies 31 meV per atom above another structure of this formula, one from our own calculations in space group P4/mmm.", "Without a U, r²SCAN may turn an insulating nitride with moments into a metal: in our tests HSE06 opened a gap of over 0.3 eV in 12 of 40 such metals."]}, "run_times": {"this_calculation": ["r²SCAN single point with force-theorem magnetic anisotropy, stopped by an error, 3 runs (12 atoms, 160 k-points, spin-polarised): 64 to 91 s each on 16 vCPUs (Intel Xeon), summing to 3.7 min."]}}